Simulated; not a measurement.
{"formula": "Cs3BiO3", "space_group": "P2_13", "property": "orbital make-up of the electronic states", "method": {"name": "r²SCAN+rVV10, with Löwdin's projections of the states", "program": "our DFT code", "known_error": "In our tests on 61 crystals, our DFT code and VASP agreed within 0.05 eV on a centre and 1 point on a share nine times in ten, but another choice of orbitals often changes a share by 10 to 60% of itself, and typically moves a centre by 0.1 eV, or by 0.3 for an early metal's d and 0.7 for a metal's p."}, "notes": ["Our DFT code projects the states on free atoms' orbitals, made orthogonal by Löwdin's method, and our own script averages over energy, so counts and shares are approximate.", "A shell's centre is the mean energy of the middle 80% of its filled states, over all its element's atoms, and its marks are the means around their 10% and 90% points. Its count includes its share of the bonds, so a formally empty shell has one too.", "What a shell has below the lowest energy that is counted, as in the 2s bands of N, O and F, is left out, so its count can be short.", "Energies are from the valence-band top, and states are counted down to −12 eV, or −17 for Cs 5p and Bi 6s. A shell may have gaps between its marks, so its centre is a mean and needn't be a level. Weight in a distant band can pull a mark far out, and the centre too.", "The shares of the highest filled and the lowest empty state are means over any states that are degenerate with them. Those within 0.3 eV can differ, since a flatter band nearby can outweigh that state.", "The empty d shell of Cs isn't projected on, so the other atoms' shares take in part of that weight.", "These states are calculated without spin–orbit coupling, which would split Bi 6p and Cs 5p.", "The remaining notes are on the crystal's structure and ground state.", "Without spin–orbit coupling, a wide gap in r²SCAN+rVV10 of an oxide of Bi is typically within about 10% of the measured edge of absorption."], "caution": "Some of these results are doubtful; see the notes after them.", "values": {"filled_shells": {"Cs 5p": {"electrons_per_atom": 5.9, "centre_eV": -7.49, "lower_mark_eV": -8.3, "upper_mark_eV": -7.0}, "Bi 6s": {"electrons_per_atom": 1.4, "centre_eV": -8.2, "lower_mark_eV": -8.9, "upper_mark_eV": -3.6}, "Bi 6p": {"electrons_per_atom": 1.8, "centre_eV": -2.27, "lower_mark_eV": -4.5, "upper_mark_eV": -1.1}, "O 2p": {"electrons_per_atom": 5.2, "centre_eV": -1.04, "lower_mark_eV": -3.3, "upper_mark_eV": -0.2}}, "shares_within_0.3_eV_of_the_valence_band_top_percent": {"O 2p": 81, "Bi 6p": 6, "Bi 6s": 5, "the rest": 9}, "shares_within_0.3_eV_of_the_conduction_band_bottom_percent": {"Bi 6p": 33, "O 2p": 15, "Bi 6s": 1, "the rest": 52}, "shares_of_the_highest_filled_state_percent": {"O 2p": 77, "Bi 6p": 8, "Bi 6s": 6, "the rest": 9}, "shares_of_the_lowest_empty_state_percent": {"Bi 6p": 29, "O 2p": 14, "Bi 6s": 1, "the rest": 57}}, "structure": {"cell": {"a": 9.126}, "sites": [["Cs", "4a", 0.0289, 0.0289, 0.0289], ["Cs", "4a", 0.532, 0.532, 0.532], ["Cs", "4a", 0.7716, 0.7716, 0.7716], ["Bi", "4a", 0.2607, 0.2607, 0.2607], ["O", "12b", 0.0385, 0.255, 0.2979]], "relaxed_in": "r²SCAN+rVV10", "starting_structure": "a calculated one from the Materials Project"}, "ground_state": {"method": "r²SCAN+rVV10", "program": "our DFT code", "energy_above_hull_meV_per_atom": 0, "magnetic_order": "none"}, "notes_on_the_results": {"notes": ["The highest energy at which Cs 5p holds most of the states is −6.89 eV, and the next band begins 4.30 eV above that.", "The rest of the states lies in shells that aren't named, such as most elements' outer s, or in no orbital, as between the atoms. At the conduction-band bottom it is so large that the named shells are a poor description. Most metals' empty p shells aren't projected on, so their neighbours' counts and shares take in part of that weight.", "The remaining notes are on the crystal's structure and ground state.", "Learned potentials relaxed some other structures of this formula and put them higher, and DFT didn't calculate them, so one may still be lower."]}, "run_times": {"this_property": ["Our DFT code, r²SCAN+rVV10 single point with density of states (28 atoms, 3×3×3 k-mesh, 6×6×6 k-mesh for the density of states): 59 s on 16 vCPUs (AMD EPYC)."]}}